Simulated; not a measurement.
{"formula": "CaRh2Ge2", "space_group": "I4/mmm", "property": "Seebeck coefficient against doping and temperature", "of": {"carriers": "holes"}, "method": {"name": "Boltzmann equation at a constant relaxation time, on HSE06's bands with spin–orbit coupling, as our own script fitted them to its levels and r²SCAN's", "program": "The DFT code and BoltzTraP2 26.3.1", "known_error": "In our tests on five undoped semimetals at 300 K, it had the wrong sign in two, and missed the measured coefficients by 8 to 79 μV/K, while it gave another, Fe₂VAl, a false gap of about 1 eV. In later tests with the DFT code on ScAs and WSi₂, whose bands overlap by over 1 eV, it had the right signs, and missed their small coefficients by up to 7 μV/K. Our only test on a doped crystal whose bands overlap by over 0.1 eV in r²SCAN was Cu₃SbSe₄, which is really a semiconductor, and there it missed measured coefficients by up to 370 μV/K."}, "notes": ["Each mass is that of one parabolic band with as many holes and the same conductivity or Seebeck coefficient. Those are of the holes alone, and count the undoped crystal's own among them. The Seebeck mass is null where no such band was found.", "The values without an axis are for grains of all orientations side by side.", "While one sign of carrier conducts, the coefficient depends on how the relaxation time changes with energy, and not on its length. The second set of values has scattering in proportion to the density of states, which in doped crystals missed measurements by more, nearly always falling short, and sometimes had the wrong sign. Among undoped semimetals it had the measured sign in CoSi, NbP, NbAs, TaAs and ScAs, but on r²SCAN's bands not in Fe₂VAl.", "Doping only moves the Fermi level in the static crystal's bands, which is crude at 10²¹ per cm³. Phonon drag and polarons are left out, and whether the crystal can be so doped or so heated isn't calculated."], "caution": "Some of these results are doubtful; see the notes after them.", "values": {"net_doping_per_cm3": [1e+18, 1e+19, 1e+20, 1e+21], "seebeck_coefficient_microvolt_per_K": {"300 K": [0, 0, 0, 0], "600 K": [1, 1, 0, 0], "900 K": [1, 1, 1, 0]}, "seebeck_coefficient_with_scattering_by_density_of_states_microvolt_per_K": {"300 K": [1, 1, 1, 0], "600 K": [2, 2, 2, -2], "900 K": [3, 3, 2, -3]}, "seebeck_coefficient_by_axis_microvolt_per_K": {"a": {"300 K": [0, 0, 0, -1], "600 K": [-1, -1, -1, -1], "900 K": [-1, -1, -1, -1]}, "c": {"300 K": [1, 1, 1, 0], "600 K": [2, 2, 2, 0], "900 K": [3, 3, 2, 0]}}, "conductivity_over_relaxation_time_1e18_per_ohm_m_s": {"300 K": [480, 480, 480, 480], "600 K": [480, 480, 480, 480], "900 K": [480, 480, 480, 480]}, "conductivity_over_relaxation_time_by_axis_1e18_per_ohm_m_s": {"a": {"300 K": [360, 360, 360, 360], "600 K": [360, 360, 360, 360], "900 K": [360, 360, 360, 360]}, "c": {"300 K": [710, 710, 710, 710], "600 K": [710, 710, 710, 710], "900 K": [700, 700, 700, 710]}}, "undoped_seebeck_coefficient_microvolt_per_K": {"300 K": 0, "600 K": 1, "900 K": 1}, "undoped_seebeck_coefficient_with_scattering_by_density_of_states_microvolt_per_K": {"300 K": 1, "600 K": 2, "900 K": 3}, "undoped_seebeck_coefficient_by_axis_microvolt_per_K": {"a": {"300 K": 0, "600 K": -1, "900 K": -1}, "c": {"300 K": 1, "600 K": 2, "900 K": 3}}, "undoped_conductivity_over_relaxation_time_1e18_per_ohm_m_s": {"300 K": 480, "600 K": 480, "900 K": 480}, "undoped_conductivity_over_relaxation_time_by_axis_1e18_per_ohm_m_s": {"a": {"300 K": 360, "600 K": 360, "900 K": 360}, "c": {"300 K": 710, "600 K": 710, "900 K": 700}}, "undoped_carriers_of_each_sign_per_cm3": {"300 K": 5.1e+21, "600 K": 5.1e+21, "900 K": 5.1e+21}, "fermi_level_below_the_valence_band_top_eV": {"300 K": [1.12, 1.12, 1.13, 1.21], "600 K": [1.12, 1.12, 1.13, 1.21], "900 K": [1.12, 1.12, 1.13, 1.2]}, "conductivity_mass_in_electron_masses": {"300 K": [0.5, 0.5, 0.5, 0.53], "600 K": [0.5, 0.5, 0.51, 0.53], "900 K": [0.51, 0.51, 0.51, 0.53]}, "seebeck_mass_in_electron_masses": {"300 K": [null, null, null, null], "600 K": [0.38, 0.38, 0.37, 0.32], "900 K": [0.4, 0.4, 0.39, 0.35]}, "highest_power_factor_over_relaxation_time_1e10_W_per_m_K2_s": {"300 K": 0.0024, "600 K": 0.013, "900 K": 0.037}, "doping_at_that_power_factor_per_cm3": {"300 K": 1e+17, "600 K": 1e+17, "900 K": 1e+17}, "seebeck_coefficient_at_that_power_factor_microvolt_per_K": {"300 K": 0, "600 K": 1, "900 K": 1}, "overlap_of_these_bands_eV": 2.42}, "structure": {"cell": {"a": 4.143, "c": 10.41}, "sites": [["Ca", "2a", 0, 0, 0], ["Rh", "4d", 0, 0.5, 0.25], ["Ge", "4e", 0, 0, 0.3733]], "relaxed_in": "r²SCAN", "starting_structure": "a calculated one from the Materials Project"}, "ground_state": {"method": "r²SCAN", "program": "dft", "energy_above_hull_meV_per_atom": 0, "magnetic_order": "none"}, "notes_on_the_results": {"notes": ["The bands are r²SCAN's, corrected by a fit to HSE06's own levels at 80 k-points. Near the edges the fit misses a point that is left out of it by about 23 meV, on average.", "The bands have an overlap of 2.42 eV, against an overlap of 2.04 eV in r²SCAN with spin–orbit coupling. A narrow gap or an overlap can change much with the method, and these results with it.", "Within 0.3 eV of their top, the valence bands have maxima at a point near k = (0.35, 0, 0.96) (4 valleys). Here k is in the reciprocal axes of the conventional cell. Valleys with a barrier of under 15 meV between them count as one.", "BoltzTraP2 interpolated the bands from 828 k-points that symmetry leaves distinct, and misses further points in and around the overlap by about 8 meV.", "If the real crystal has a gap, even HSE06 may leave it too narrow or closed, since the structure was relaxed without one, which can move the bonds that set it.", "The undoped crystal's own electrons and holes change the coefficient by 10 μV/K or more up to 10²¹ per cm³ at 300 K, up to 10²¹ at 600 K and up to 10²¹ at 900 K, and the second set's often at heavier doping and lower temperature too. Those values hang on the overlap, and on giving electrons and holes the same relaxation time.", "The undoped values hang on the overlap, and the coefficient above all on the assumption that electrons and holes have the same relaxation time.", "The highest power factor is sought among the dopings of 10¹⁷ to 10²¹ per cm³ that give the coefficient the carriers' own sign, and leave the Fermi level within 0.5 eV of the overlap. At 300, 600 and 900 K it is still rising at one of those limits. At 300, 600 and 900 K its coefficient is under 100 μV/K in size, so the carriers' own conduction of heat would leave a poor thermoelectric."]}, "run_times": {"this_property": ["r²SCAN+SOC single point with band energies, 9 runs (5 atoms, 576 k-points): from 11 s (bands at 56 k-points) to 19 s (bands at 133 k-points) on 16 vCPUs (AMD EPYC), summing to 2.1 min.", "r²SCAN+SOC single point with band energies, 2 runs (5 atoms, 576 k-points): 20 s (bands at 7 k-points) and 23 s (bands at 12 k-points) on 4 vCPUs (AMD EPYC).", "Gaussian-process model of a hybrid's correction to the bands, 5 runs: 1 to 2 s each on 4 vCPUs (AMD EPYC), summing to 9 s.", "HSE06+SOC single point with band energies, 4 runs (5 atoms, 75 k-points, light settings): from 3.5 min (bands at 16 k-points) to 4.2 min (bands at 20 k-points) on 16 vCPUs (AMD EPYC), summing to 15 min.", "BoltzTraP2, band interpolation and Boltzmann transport (5 atoms, 9 bands, 828 irreducible k-points): 47 s on 4 vCPUs (AMD EPYC).", "BoltzTraP2, band interpolation and search for valleys (5 atoms, 9 bands, 828 irreducible k-points): 37 s on 4 vCPUs (AMD EPYC).", "Together these used 4.8 vCPU-hours."]}}